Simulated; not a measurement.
{"formula": "Cu4Sn2S5", "space_group": "R-3m", "property": "orbital make-up of the electronic states", "method": {"name": "r²SCAN, with Löwdin's projections of the states", "program": "our DFT code", "known_error": "In our tests on 61 crystals, our DFT code and VASP agreed within 0.05 eV on a centre and 1 point on a share nine times in ten, but another choice of orbitals often changes a share by 10 to 60% of itself, and typically moves a centre by 0.1 eV, or by 0.3 for an early metal's d and 0.7 for a metal's p."}, "notes": ["Our DFT code projects the states on free atoms' orbitals, made orthogonal by Löwdin's method, and our own script averages over energy, so counts and shares are approximate.", "A shell's centre is the mean energy of the middle 80% of its filled states, over all its element's atoms, and its marks are the means around their 10% and 90% points. Its count includes its share of the bonds, so a formally empty shell has one too.", "Energies are from the Fermi level, and states are counted down to −12 eV, or −17 for Sn 5s, Sn 5p and S 3p. A shell may have gaps between its marks, so its centre is a mean and needn't be a level. Weight in a distant band can pull a mark far out, and the centre too.", "Densities of states are of both spins, and are converged to about 5%, except beside narrow peaks and in dips. Those at the Fermi level are averaged over about 0.1 eV, so beside a steep edge they take in its tail.", "The rest of the states lies in shells that aren't named, such as most elements' outer s, or in no orbital, as between the atoms. Most metals' empty p shells aren't projected on, so their neighbours' counts and shares take in part of that weight.", "These states are calculated without spin–orbit coupling, which would split Sn 5p."], "values": {"filled_shells": {"Cu 3d": {"electrons_per_atom": 9.6, "centre_eV": -2.27, "lower_mark_eV": -4.2, "upper_mark_eV": -1.0}, "Sn 5s": {"electrons_per_atom": 1.9, "centre_eV": -5.96, "lower_mark_eV": -9.7, "upper_mark_eV": -1.0}, "Sn 5p": {"electrons_per_atom": 1.7, "centre_eV": null, "lower_mark_eV": null, "upper_mark_eV": -1.4}, "S 3p": {"electrons_per_atom": 4.8, "centre_eV": -3.91, "lower_mark_eV": -6.3, "upper_mark_eV": -0.7}}, "states_at_the_fermi_level_per_eV_per_atom": 0.49, "mean_states_per_eV_per_atom_in_ranges_from_the_fermi_level": {"−1.5 to 0 eV": 0.81, "−0.3 to 0 eV": 0.63, "0 to 0.3 eV": 0.38, "0 to 1.5 eV": 0.18}, "shares_at_the_fermi_level_percent": {"S 3p": 49, "Cu 3d": 39, "Sn 5s": 6, "Sn 5p": 2, "the rest": 5}, "states_at_the_fermi_level_per_eV_per_atom_of_its_element": {"Cu 3d": 0.52, "Sn 5s": 0.16, "Sn 5p": 0.06, "S 3p": 0.53}}, "structure": {"cell": {"a": 3.822, "c": 49.237}, "sites": [["Cu", "6c", 0, 0, 0.0903], ["Cu", "6c", 0, 0, 0.1856], ["Sn", "6c", 0, 0, 0.37], ["S", "3a", 0, 0, 0], ["S", "6c", 0, 0, 0.1359], ["S", "6c", 0, 0, 0.26]], "relaxed_in": "r²SCAN", "starting_structure": "a calculated one from the Alexandria database"}, "ground_state": {"method": "r²SCAN", "program": "our DFT code", "energy_above_hull_meV_per_atom": 119, "magnetic_order": "none"}, "notes_on_the_results": {"notes": ["Part of Sn 5p lies far down, among the s bands, which pull its lower mark down to −13.9 eV, and can pull its centre too, which comes out at −5.58 eV, so neither is given as a value.", "Within 1.5 eV of the Fermi level the density of states, per eV and atom and averaged over about 0.1 eV, is highest (1.09) at −1.45 eV. It stays above half of that from −2.93 to −0.03 eV, which reaches beyond those 1.5 eV. Within 1.5 eV of the Fermi level it is lowest (0.032) at +0.85 eV."]}, "run_times": {"this_property": ["Our DFT code, r²SCAN single point with density of states (11 atoms, 11×11×11 k-mesh, 20×20×20 k-mesh for the density of states): 85 s on 16 vCPUs (Intel Xeon)."]}}